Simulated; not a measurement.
{"formula": "YbGaAl", "space_group": "P6_3/mmc", "property": "relaxed structure and formation energy", "method": {"name": "r²SCAN", "program": "our DFT code", "known_error": "On alloys and other crystals with few anions or none in our tests, it missed measured formation enthalpies by 0.05 eV per atom and volumes by 1.5% on average."}, "notes": ["The hull is built from a list of measured and predicted phases of these elements, in the same method. Most of those were relaxed by a learned potential and then loosely by DFT, which in a few left the potential's cell as it was.", "The states at the Fermi level are averaged over about 0.1 eV.", "The formation energy is relative to fcc Yb, α-Ga and fcc Al.", "A real form can lie above another if it is made at high pressure or temperature. DFT can also misrank two forms, as r²SCAN puts rutile above anatase, and hcp Co above bcc.", "r²SCAN binds trivalent Yb too weakly, by about 0.6 eV for each Yb atom beyond its usual error, and divalent YbCl₂ by 0.4, in our tests against measurement. It also puts Yb's filled 4f levels too high, which narrows the gap of a compound of divalent Yb or closes it."], "values": {"formation_energy_eV_per_atom": -0.541, "energy_above_hull_meV_per_atom": 39, "cohesive_energy_eV_per_atom": 3.36, "band_gap_eV": 0.0, "states_at_fermi_level_per_eV_per_atom": 0.66, "unenhanced_sommerfeld_coefficient_mJ_per_K2_per_mol_of_atoms": 1.55, "density_g_per_cm3": 7.33, "volume_Å3_per_atom": 20.36, "magnetic_order": "none", "formation_energy_with_spin_orbit_eV_per_atom": -0.552, "band_gap_with_spin_orbit_eV": 0.0, "states_at_fermi_level_with_spin_orbit_per_eV_per_atom": null, "dimensions_of_bonding": 3, "is_polar": false, "nearest_neighbours_Å": {"Ga–Al": 2.56, "Yb–Al": 3.13}, "neighbours": {"Yb": "6 Al at 3.13 Å, 6 Ga at 3.13 Å and 2 Yb at 3.58 Å", "Ga": "3 Al at 2.56 Å and 6 Yb at 3.13 Å", "Al": "3 Ga at 2.56 Å and 6 Yb at 3.13 Å"}, "lowest_mixture_of_other_formulas": [{"formula": "YbAl2", "space_group": "Fd-3m", "share_of_atoms": 0.5, "formation_energy_eV_per_atom": -0.492, "structure_is_from": "the Materials Project"}, {"formula": "YbGa2", "space_group": "P6_3/mmc", "share_of_atoms": 0.5, "formation_energy_eV_per_atom": -0.668, "structure_is_from": "the Materials Project"}], "energy_above_that_mixture_meV_per_atom": 39}, "structure": {"cell": {"a": 4.439, "c": 7.16}, "sites": [["Yb", "2a", 0, 0, 0], ["Ga", "2c", "1/3", "2/3", 0.25], ["Al", "2d", "1/3", "2/3", 0.75]], "relaxed_in": "r²SCAN", "before_relaxation": {"source": "a calculated one from the Materials Project", "space_group": "P6_3/mmc", "cell": {"a": 4.556, "c": 7.152}, "sites": [["Yb", "2a", 0, 0, 0], ["Ga", "2c", "1/3", "2/3", 0.25], ["Al", "2d", "1/3", "2/3", 0.75]]}}, "notes_on_the_results": {"notes": ["DFT reaches this structure both by itself and after a learned potential has taken the relaxation's first steps. No distortion of lower symmetry was looked for, except any that an order of spins or orbitals brings, so the crystal may be unstable against one.", "The values with spin–orbit coupling rest on a further run, with no atom moved. All the others leave it out. In our tests on six compounds, our DFT code and VASP differed by 0.01 eV per atom on average in the coupling's effect on the formation energy. The states vary steeply with energy near the Fermi level, so their average can be far from the density at that level itself.", "Another structure of this formula, one built by analogy with a form of TmGaAl, in space group C2/m, lies 7 meV per atom below the crystal. That structure has a formation energy of −0.548 eV per atom and 20.5 Å³ per atom, and is listed with 6 atoms in its primitive cell. On its own mesh of k-points, that structure's gap is zero in r²SCAN.", "The relaxed crystal is itself among the listed phases, one from the Materials Project, and the Materials Project or the COD lists a sample in its space group.", "No lower state came from starting with parallel or opposed spins."]}, "run_times": {"relaxation_and_ground_state": ["Our DFT code, r²SCAN single point, 13 runs: from 5 s (6 atoms, 384 k-points, light settings) to 2.3 min (12 atoms, 160 k-points, spin-polarised, light settings) on 4 vCPUs, summing to 7.3 min.", "Our DFT code, r²SCAN single point (12 atoms, 256 k-points, spin-polarised, light settings): 36 s on 16 vCPUs (AMD EPYC).", "Our DFT code, r²SCAN relaxation, 2 runs (6 atoms, 405 k-points, spin-polarised, 11 steps): 94 s to 1.9 min each on 16 vCPUs (AMD EPYC).", "Our DFT code, r²SCAN relaxation, 3 runs (6 atoms, 4 steps): from 32 s (486 k-points) to 2.1 min (144 k-points, spin-polarised) on 4 vCPUs, summing to 3.5 min.", "Our DFT code, r²SCAN single point with band energies (6 atoms, 486 k-points, bands at 155 k-points): 16 s on 4 vCPUs (AMD EPYC).", "Our DFT code, r²SCAN single point with density of states (6 atoms, 196 k-points, 1,568-point k-mesh for the density of states): 11 s on 4 vCPUs (AMD EPYC).", "Our DFT code, r²SCAN+SOC single point with density of states (6 atoms, 196 k-points, 1,568-point k-mesh for the density of states): 27 s on 16 vCPUs (AMD EPYC).", "Together these used 1.9 vCPU-hours."]}}